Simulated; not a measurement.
{"material": "amorphous GaNdO₃ on InGaAs₂", "family": "amorphous insulators on silicon, germanium and other cubic channels", "design": {"channel": "InGaAs2", "host": "Ga", "guest": "Nd", "share": 0.5, "nitrogen": 0}, "what": "one cell of amorphous GaNdO₃", "formula": "Ga21Nd21O63", "method": "Quenched from the melt with the learned potential PET-MAD, which also gave the vibrations, and relaxed with its cell in r²SCAN (our DFT code). The gap with vibrations is from one snapshot, so its difference from the gap at rest is noisy. A gap is at Γ. It passes over one filled level for every 20 anions, and up to as many empty ones that are spread over fewer than ten atoms. The optical permittivity is from r²SCAN in VASP.", "check_against_measurements": {"summary": "This method failed its check, against internal photoemission from one group on 12 channels and photoemission from seven groups on silicon. Between channels, a change in the insulator's conduction edge over the channel's valence edge was 0.68 eV off (root mean square), where 0.5 was allowed and predicting no change gives 0.70. A change of insulator was 0.69 eV off for electrons, against 0.64, and 0.87 for holes, against 0.92. Without silica, both were about twice as far off as predicting no change. Against internal photoemission, the conduction edges of insulators other than silica lay 0.5 eV too low on silicon, on average, and 0.5 eV too high on germanium. Barriers for holes were 0.7 eV too high on average, and Al₂O₃'s and HfO₂'s on silicon 0.9 to 2.3 eV too high. Nine of the alloy channels weren't compared, SiGe among them. The channel's gap, which the barrier for electrons subtracts, is unchecked, as are the density, the permittivity and the bonds.", "properties": {}}, "known_limit": "Where our DFT code holds a lanthanide's 4f shell in the core, it uses pslibrary's PAW files with an added f projector. That projector was set by agreement with VASP, so a repeat in VASP isn't wholly independent.", "caveats": ["The learned potential treated Nd as La. DFT has Nd with its 4f shell in the core, so the edges leave out any 4f levels.", "By our own rule, a cell is partly crystallised if its cations' strongest Bragg peak is over half a perfect crystal's. Glassy ones have 0.15 to 0.4 of it, and some lie between.", "The hybrid's gaps of these glasses can miss those of real films by about 2 eV either way. Silica's is 9.9 eV against a measured 8.9 (Afanas'ev and Stesmans, 2000)."], "quench_ps": 14.4, "partly_crystallised": false, "density_g_cm3": 6.19, "optical_permittivity_zz": 3.841, "gap_ev": {"r2scan": 3.435, "hse06": 4.452, "dielectric_dependent_pbe0": 5.28, "dielectric_dependent_pbe0_with_vibrations": 5.197}, "cations": {"Ga": {"anions_around": 4.143, "median_bond_angstrom": 1.863}, "Nd": {"anions_around": 7.19, "median_bond_angstrom": 2.46}}, "largest_force_left_ev_angstrom": 0.029, "structure_from_learned_potential": {"lattice_angstrom": [[11.578, 0.0, 0.0], [0.0, 11.578, 0.0], [0.0, 0.0, 11.578]], "sites_fractional": [["Ga", 0.3274, 0.9938, 0.2647], ["O", 0.2184, 0.1167, 0.2711], ["Ga", 0.2458, 0.0961, 0.7139], ["Nd", 0.8656, 0.3151, 0.018], ["Ga", 0.2212, 0.1607, 0.1127], ["Nd", 0.4741, 0.913, 0.5952], ["O", 0.6449, 0.3414, 0.5778], ["Nd", 0.3728, 0.6992, 0.2656], ["Nd", 0.9096, 0.5975, 0.5097], ["O", 0.4477, 0.8921, 0.2192], ["Nd", 0.0471, 0.9974, 0.28], ["O", 0.2984, 0.8176, 0.5602], ["O", 0.5802, 0.7386, 0.574], ["O", 0.8851, 0.6371, 0.8682], ["O", 0.8192, 0.6901, 0.1107], ["O", 0.0778, 0.4429, 0.8167], ["O", 0.5873, 0.0941, 0.668], ["Ga", 0.255, 0.543, 0.482], ["O", 0.7801, 0.8986, 0.8532], ["O", 0.5567, 0.0926, 0.9162], ["Nd", 0.836, 0.9357, 0.4651], ["Ga", 0.719, 0.403, 0.7074], ["O", 0.2262, 0.8726, 0.3078], ["Ga", 0.9795, 0.3464, 0.7333], ["Ga", 0.4885, 0.1551, 0.7811], ["O", 0.337, 0.5279, 0.8807], ["Nd", 0.7076, 0.562, 0.2523], ["O", 0.8116, 0.7537, 0.3733], ["O", 0.6236, 0.0817, 0.199], ["O", 0.2542, 0.862, 0.8556], ["O", 0.0116, 0.9822, 0.8921], ["O", 0.1712, 0.6579, 0.4063], ["Nd", 0.6857, 0.7302, 0.7537], ["O", 0.8819, 0.035, 0.6457], ["Ga", 0.0125, 0.1102, 0.5963], ["O", 0.3457, 0.5478, 0.62], ["Nd", 0.2989, 0.7067, 0.7429], ["Nd", 0.7584, 0.0941, 0.8004], ["Ga", 0.6658, 0.7438, 0.4374], ["O", 0.3105, 0.1997, 0.606], ["O", 0.2425, 0.5429, 0.1514], ["O", 0.4474, 0.3047, 0.79], ["Ga", 0.6144, 0.1575, 0.0514], ["Ga", 0.7644, 0.1421, 0.2667], ["O", 0.9111, 0.5332, 0.2981], ["Ga", 0.5395, 0.6963, 0.047], ["O", 0.0936, 0.3516, 0.2808], ["O", 0.516, 0.5661, 0.1371], ["Ga", 0.0385, 0.5948, 0.8476], ["O", 0.84, 0.7731, 0.618], ["O", 0.1973, 0.1827, 0.8401], ["O", 0.2998, 0.0225, 0.0863], ["O", 0.8817, 0.3653, 0.4532], ["Nd", 0.5506, 0.4333, 0.9172], ["Nd", 0.4345, 0.3863, 0.2269], ["O", 0.0716, 0.1393, 0.0616], ["O", 0.6055, 0.8391, 0.049], ["O", 0.3734, 0.2927, 0.3852], ["Nd", 0.5347, 0.5323, 0.5269], ["Nd", 0.4392, 0.9223, 0.9398], ["Nd", 0.0117, 0.6496, 0.1735], ["O", 0.0001, 0.8482, 0.137], ["O", 0.063, 0.2542, 0.6369], ["O", 0.6203, 0.5265, 0.727], ["Nd", 0.2615, 0.3768, 0.7329], ["Ga", 0.0592, 0.1343, 0.8991], ["O", 0.3748, 0.7278, 0.0372], ["O", 0.7435, 0.4649, 0.0486], ["O", 0.7094, 0.3125, 0.8389], ["O", 0.7243, 0.5716, 0.474], ["O", 0.0312, 0.8644, 0.4623], ["Ga", 0.7303, 0.3286, 0.4414], ["O", 0.1263, 0.6642, 0.9719], ["Ga", 0.9397, 0.3739, 0.3069], ["Ga", 0.2745, 0.6013, 0.0045], ["O", 0.6319, 0.913, 0.4247], ["Ga", 0.5559, 0.9739, 0.2999], ["O", 0.5605, 0.6811, 0.337], ["Ga", 0.1483, 0.4077, 0.1409], ["O", 0.5479, 0.2956, 0.0749], ["O", 0.9397, 0.2266, 0.8412], ["O", 0.6327, 0.6339, 0.9321], ["Nd", 0.1487, 0.8907, 0.0066], ["O", 0.0129, 0.4546, 0.0769], ["O", 0.0121, 0.1111, 0.4379], ["Nd", 0.9863, 0.8613, 0.7256], ["O", 0.8423, 0.2752, 0.2212], ["O", 0.164, 0.43, 0.536], ["O", 0.8692, 0.4446, 0.6797], ["O", 0.3839, 0.0337, 0.7611], ["Nd", 0.5014, 0.204, 0.4965], ["O", 0.0893, 0.6831, 0.7234], ["O", 0.2676, 0.3097, 0.1021], ["Ga", 0.1788, 0.8108, 0.4558], ["O", 0.6135, 0.395, 0.3471], ["O", 0.7078, 0.1695, 0.4131], ["Ga", 0.7845, 0.602, 0.9837], ["O", 0.7689, 0.1254, 0.0179], ["O", 0.4892, 0.8126, 0.7737], ["O", 0.8452, 0.0066, 0.258], ["Nd", 0.1812, 0.2541, 0.4433], ["O", 0.4331, 0.0411, 0.3873], ["O", 0.1257, 0.0124, 0.6563], ["Nd", 0.8007, 0.9012, 0.0614], ["O", 0.3777, 0.5331, 0.3786]]}, "structure_after_r2scan": {"lattice_angstrom": [[11.265, 0.124, -0.284], [0.124, 11.501, -0.05], [-0.284, -0.05, 11.399]], "sites_fractional": [["Ga", 0.33, 0.9861, 0.2636], ["O", 0.2227, 0.1143, 0.275], ["Ga", 0.2372, 0.0975, 0.7121], ["Nd", 0.8662, 0.3074, 0.0202], ["Ga", 0.2229, 0.1623, 0.1156], ["Nd", 0.4751, 0.9099, 0.5898], ["O", 0.6423, 0.346, 0.5746], ["Nd", 0.388, 0.6999, 0.2621], ["Nd", 0.9402, 0.5662, 0.5242], ["O", 0.4582, 0.8882, 0.2239], ["Nd", 0.0469, 0.0052, 0.2706], ["O", 0.302, 0.8066, 0.5456], ["O", 0.5783, 0.735, 0.5853], ["O", 0.8746, 0.6313, 0.8629], ["O", 0.8225, 0.6909, 0.1129], ["O", 0.0875, 0.4394, 0.8225], ["O", 0.5845, 0.0966, 0.668], ["Ga", 0.2446, 0.5406, 0.4727], ["O", 0.7873, 0.8974, 0.8452], ["O", 0.5501, 0.0905, 0.914], ["Nd", 0.8392, 0.9361, 0.4551], ["Ga", 0.72, 0.404, 0.7109], ["O", 0.2273, 0.8597, 0.2874], ["Ga", 0.987, 0.3361, 0.7425], ["Ga", 0.4787, 0.1568, 0.7761], ["O", 0.3413, 0.5363, 0.8747], ["Nd", 0.7139, 0.5823, 0.2626], ["O", 0.8042, 0.7556, 0.3573], ["O", 0.6112, 0.0896, 0.2058], ["O", 0.2339, 0.8585, 0.8422], ["O", 0.0128, 0.9744, 0.9083], ["O", 0.1384, 0.6531, 0.4025], ["Nd", 0.6851, 0.7275, 0.7611], ["O", 0.8762, 0.039, 0.6409], ["Ga", 0.0058, 0.1132, 0.5879], ["O", 0.3409, 0.5397, 0.6153], ["Nd", 0.301, 0.7081, 0.7333], ["Nd", 0.7559, 0.0943, 0.8009], ["Ga", 0.6941, 0.735, 0.4715], ["O", 0.3133, 0.2023, 0.6097], ["O", 0.248, 0.5443, 0.1495], ["O", 0.4458, 0.3088, 0.7945], ["Ga", 0.6081, 0.1576, 0.052], ["Ga", 0.7616, 0.1461, 0.2664], ["O", 0.9168, 0.5321, 0.3071], ["Ga", 0.5375, 0.7066, 0.0416], ["O", 0.1018, 0.3529, 0.2794], ["O", 0.5172, 0.5811, 0.1408], ["Ga", 0.0325, 0.5914, 0.8427], ["O", 0.828, 0.7815, 0.6042], ["O", 0.2024, 0.173, 0.8507], ["O", 0.294, 0.017, 0.084], ["O", 0.8911, 0.3631, 0.4564], ["Nd", 0.5548, 0.4363, 0.9197], ["Nd", 0.4385, 0.3939, 0.2273], ["O", 0.0632, 0.159, 0.0687], ["O", 0.6033, 0.8488, 0.036], ["O", 0.3758, 0.2989, 0.3848], ["Nd", 0.5361, 0.5373, 0.5224], ["Nd", 0.429, 0.9276, 0.929], ["Nd", 0.0165, 0.6515, 0.1906], ["O", 0.0009, 0.8491, 0.1371], ["O", 0.0739, 0.2498, 0.641], ["O", 0.6184, 0.527, 0.7301], ["Nd", 0.2641, 0.384, 0.7266], ["Ga", 0.0632, 0.1249, 0.9072], ["O", 0.365, 0.7387, 0.036], ["O", 0.7428, 0.4604, 0.0514], ["O", 0.7123, 0.311, 0.8424], ["O", 0.7402, 0.57, 0.4898], ["O", 0.0358, 0.8837, 0.4359], ["Ga", 0.7333, 0.3372, 0.4421], ["O", 0.1187, 0.6635, 0.9722], ["Ga", 0.9441, 0.3725, 0.3067], ["Ga", 0.2743, 0.6021, 0.0011], ["O", 0.6352, 0.9157, 0.4459], ["Ga", 0.5641, 0.9734, 0.3109], ["O", 0.5645, 0.6799, 0.3619], ["Ga", 0.1495, 0.4088, 0.1371], ["O", 0.5455, 0.3007, 0.075], ["O", 0.9386, 0.2183, 0.8417], ["O", 0.6297, 0.6339, 0.9342], ["Nd", 0.158, 0.8675, 0.0155], ["O", 0.0058, 0.4601, 0.0775], ["O", 0.0124, 0.1251, 0.429], ["Nd", 0.9811, 0.8663, 0.7323], ["O", 0.8456, 0.2717, 0.2199], ["O", 0.1424, 0.4367, 0.5273], ["O", 0.8748, 0.4383, 0.6836], ["O", 0.382, 0.0271, 0.7497], ["Nd", 0.5088, 0.201, 0.4965], ["O", 0.0732, 0.6732, 0.7099], ["O", 0.2743, 0.3095, 0.1046], ["Ga", 0.176, 0.8069, 0.4385], ["O", 0.6187, 0.4108, 0.3426], ["O", 0.709, 0.176, 0.4143], ["Ga", 0.7884, 0.5948, 0.9889], ["O", 0.7669, 0.1202, 0.0204], ["O", 0.4812, 0.8055, 0.7773], ["O", 0.8401, 0.0058, 0.254], ["Nd", 0.1848, 0.2532, 0.4429], ["O", 0.4324, 0.0333, 0.3992], ["O", 0.1172, 0.0073, 0.6543], ["Nd", 0.806, 0.9007, 0.0575], ["O", 0.37, 0.5388, 0.3766]]}, "run_times": ["r²SCAN and HSE06 on the channel's crystal in our DFT code (8 atoms): 279 s on 16 vCPUs (AMD EPYC).", "melt, quench and vibrations of the glass with PET-MAD, 6 runs (105 atoms): 993 to 2,172 s each on 4 vCPUs (AMD EPYC, Intel Xeon).", "r²SCAN relaxation of the glass in our DFT code, 6 runs (105 atoms): 308 to 794 s each on 16 vCPUs (AMD EPYC, Intel Xeon).", "levels of the glass in our DFT code, once with HSE06 and twice with dielectric-dependent PBE0, 6 runs (105 atoms): 303 to 572 s each on 16 vCPUs (AMD EPYC, Intel Xeon).", "melt and quench of the insulator on the channel with PET-MAD, 10 runs (245 atoms): 1,145 to 1,378 s each on 16 vCPUs (AMD EPYC).", "r²SCAN relaxation of the stack in our DFT code, 10 runs (245 atoms): 418 to 848 s each on 16 vCPUs (AMD EPYC, Intel Xeon)."]}